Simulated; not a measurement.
{"formula": "Ca2La3Bi3", "space_group": "P6_3/mcm", "property": "magnetic ground state among collinear orders", "method": {"name": "r²SCAN+rVV10", "program": "dft", "known_error": "On metals with no moment on V to Ni or in an f shell in our tests, it told rightly whether a magnet has a net moment or is an antiferromagnet in 4 of 7, gave moments to 7 of 18 that have no magnetic order, and made weak magnets' moments several times too large. Its competing phases and elements may have used any of our builds. Put on one zero, their energies agreed within 0.13 meV per atom in nine of ten, but about one magnetic run in fifty ended in another state."}, "notes": ["The moments are spins alone, and a site's is that within a sphere whose radius is about 0.4 of its atom's shortest bond.", "The values with spin–orbit coupling rest on a further run, with no atom moved and the spins started along c. All the others leave it out.", "The polarisation is averaged over about 0.1 eV.", "r²SCAN+rVV10 can give a metal moments that are too large, or that the real one lacks, and can choose the wrong order."], "caution": "Some of these results are doubtful; see the notes after them.", "values": {"magnetic_order": "ferromagnetic", "kind_of_order_is_decided_in_this_method": true, "net_moment_μB_per_formula_unit": 1.72, "magnetisation_T": 0.076, "site_moments_μB": {"Ca": 0.13, "La": 0.18, "Bi": -0.04}, "spin_polarisation_at_fermi_level_percent": 37, "with_spin_orbit": {"sizes_of_spin_moments_μB": {"La": 0.19}, "net_spin_moment_μB_per_formula_unit": 1.78}, "without_it_on_the_same_k_points": {"sizes_of_spin_moments_μB": {"La": 0.18}, "net_spin_moment_μB_per_formula_unit": 1.75}, "list_of_orders": [{"order": "parallel spins", "energy_meV_per_magnetic_atom": 0}, {"order": "spins opposed in all of the La–La pairs at 4.05 Å (0.2 μB on only 2/3 of the La)", "energy_meV_per_magnetic_atom": 15.5}, {"order": "no moments", "energy_meV_per_magnetic_atom": 30}]}, "structure": {"cell": {"a": 9.479, "c": 6.794}, "sites": [["Ca", "4d", "1/3", "2/3", 0], ["La", "6g", 0.2467, 0, 0.25], ["Bi", "6g", 0.6067, 0, 0.25]], "relaxed_in": "r²SCAN+rVV10", "starting_structure": "a calculated one from the Alexandria database"}, "ground_state": {"method": "r²SCAN+rVV10", "program": "dft", "energy_above_hull_meV_per_atom": 56}, "notes_on_the_results": {"notes": ["By their coarse meshes of k-points, the list's energies can be several meV off.", "This is the lowest state found from nine collinear starts. The list's distances and energies, per La, are from rougher runs with fewer k-points, on the structure relaxed from parallel spins. With the two compared states relaxed and with the full k-points, the best other state lies 16.3 meV per La higher."]}}